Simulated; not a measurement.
{"fragment": "SiH2Cl", "formula": "SiH2Cl", "covered_by": "Ti*, 24 in the cell, or 17.6 a nm²", "face": "C54-TiSi₂(111)", "about": "Part of a network of reactions for the thermal atomic layer deposition of TiSi2 on itself. The slab was cut from the crystal at rev-vdW-DF2's lattice (a = 4.805, b = 8.267, c = 8.541 Å), and is 6.9 Å thick, with its lowest 42% of atoms held and Si outermost. In rev-vdW-DF2 it had the lowest surface energy of 26 endings of 9 low-index faces that aren't polar, each in its smallest cell, at chemical potentials midway between those of the film's equilibria with its two neighbouring solids. In rev-vdW-DF2's tests of this slab with Cl, CO and an adatom, a finer k-mesh than the energies' moved an energy of adsorption by up to 0.01 eV (1.1%), a wider cell (where the site was the same) by 0.006 eV (0.5%), and more held layers by 0.04 eV (3.5%), where the percentages are of those energies' mean size. The film is taken to be this form of the crystal, though it may grow in another, or be amorphous.", "method": "Plane-wave PAW DFT in our DFT code. rev-vdW-DF2 made the structures and vibrations, from starts that learned potentials proposed, and r²SCAN+rVV10, optB88-vdW and RPBE are single points on those structures. optB88-vdW is close kin to rev-vdW-DF2, so their agreement shows little. RPBE has no dispersion, so it binds large fragments too weakly, to the slab and to each other. A star marks what is adsorbed. Energies are electronic, with no zero-point energy unless they say so. PET-MAD ran with D3 dispersion. The slab is Ti24Si48, with its lowest 30 atoms held, in a cell of 1.36 nm² by 25 Å, with a dipole correction. Its k-mesh is 2×2 shifted for structures and 3×3 for energies, which are extrapolated from a Gaussian smearing of 0.2 eV. Each energy had a search for lower electronic states. rev-vdW-DF2's also tested for a magnet, and the other methods have spin only where it found one. In a bond or a structure the slab's atoms are marked (s) and the layer's (l), and z is from the slab's highest atom under the layer alone. Atoms count as bonded within 1.22 times the sum of their covalent radii plus 0.1 Å, and hollows of different stacking aren't told apart. Wavenumbers are with the slab held still, so by the reduced mass the stretch of a bond to one of its atoms is too low, by up to about half where that atom is much the lighter. The layer is held still too, so the stretch of a heavy atom's bond to one of its light atoms can be several times too low. The layer serves as the surface. Its atoms stay near their places in the lowest arrangement found in which all touch the slab, and none of the slab's moves by over about 1.8 Å. Each energy is taken against that layer alone. Whatever the equation names is added to the whole layer. Whether such a layer would form, or last at a process's temperature, isn't tested here.", "the_layer_alone_in_rev-vdW-DF2": {"copies_by_their_bonds": {"Ti to 2 Si": 6, "Ti to 1 Si": 6, "Ti to 4 Si and 2 Ti": 6, "Ti to 3 Si and 1 Ti": 6}, "contacts_of_bonding_length_between_copies": {"Ti–Ti": 78}, "it_rebuilds_the_face": "It moves atoms of the slab by up to about 0.9 Å."}, "known_errors": ["Against 9 binding energies of H, O and small molecules on Ru, Rh and Ir, derived from measurements, the mean absolute error was 0.33 eV (29% of the mean size) in rev-vdW-DF2, 0.49 (43%) in r²SCAN+rVV10, 0.33 (29%) in optB88-vdW and 0.29 (25%) in RPBE. In rev-vdW-DF2, all of them were too strong. RPBE's error is mostly that of NH₃ and two alkanes, which it binds too weakly or not at all. In rev-vdW-DF2, 7 differences between them of over 0.2 eV (0.61 on average) were 25% off, and 100% had the right sign. So rev-vdW-DF2 missed our pass mark (0.2 eV and 25%, with differences under 50% off and 85% right in sign). Trends between faces are barely tested. No measured case had a halogen, a precursor or a large ligand, or was on Mo or a compound.", "That check is of clean faces. Among spectators only two values were checked, water's binding among O on Ru and CO's barrier to burning among O on Rh (with 0.44 of a layer, against the measured 0.5), and the mean absolute error was 0.18 eV (20% of the mean size) in rev-vdW-DF2, 0.33 (37%) in r²SCAN+rVV10, 0.18 (21%) in optB88-vdW and 0.27 (30%) in RPBE. These are too few for a pass.", "A lower arrangement may exist. A fragment that is no step's reactant has seldom had such a start.", "Of 161 random states and tops on covered faces, a search twice as long from another seed found one lower by over 0.1 eV for 29 (18%), by 1.12 eV at most, and only a higher one for 25. It found one for 1 of the 2 that had none.", "In 14 random cases with no spin in the narrower cells, VASP's r²SCAN+rVV10 gave the saddles' heights over their two ends within 0.008 eV of this program's on average (1.0% of their mean size), and 0.04 eV at worst."], "search": "The learned potential PET-MAD relaxed 40 starts, and then 16 changes to the lowest. Another learned potential relaxed the lowest again, with more starts. DFT relaxed 3 of the proposed structures.", "reaction": "SiH4(g) + HCl(g) → SiH2Cl* + 1.5 H2(g)", "its_energy_eV": {"covered": {"rev-vdW-DF2": -3.48, "r²SCAN+rVV10": -3.57, "optB88-vdW": -3.45, "RPBE": -2.71, "range": "0.86 eV, 26% of their mean size (0.12 eV without RPBE)", "signs": "agree"}, "clean": {"rev-vdW-DF2": -1.35, "r²SCAN+rVV10": -1.34, "optB88-vdW": -1.35, "RPBE": -0.68}}, "rise_from_the_clean_face_eV": {"rev-vdW-DF2": -2.13, "r²SCAN+rVV10": -2.23, "optB88-vdW": -2.1, "RPBE": -2.03, "range": "0.20 eV, 9% of their mean size (0.13 eV without RPBE)", "signs": "agree"}, "in_rev-vdW-DF2": {"bonded": "Si to 4 Ti; H to 1 Ti; Cl to 1 Ti", "bonded_on_the_clean_face": "Si to 2 Si and 1 Ti", "bonds_to_the_slab_Å": {"Si1–Ti(l)": [2.42, 2.58, 2.58, 2.76], "H2–Ti(l)": [2.04], "Cl4–Ti(l)": [2.46]}, "own_bonds_Å": {"Si1–H2": 1.63, "Si1–H3": 1.57, "Si1–Cl4": 2.39}, "bader_charge_e": -1.49, "bader_charges_e": {"Si1": 0.58, "H2": -0.68, "H3": -0.68, "Cl4": -0.7}, "work_function_eV": {"the_layer_alone": 3.52, "with_it": 3.8}, "moment_of_the_cell_μB": {"the_layer_alone": 4.54, "with_it": 1.09}, "wavenumbers_cm-1": "46 68 209 226 258 329 480 620 720 975 1431 1724", "sum_of_the_atoms_moments_without_their_signs_μB": {"about": "Some moments are opposed, so a change in the cell's moment may be one of their order.", "the_layer_alone": 5.0, "with_it": 4.0}, "structure_Å": "Si1 0.00 0.00 3.33; H2 -1.07 1.18 3.64; H3 1.15 0.45 4.29; Cl4 -1.02 -1.59 4.79; Ti(l) -0.76 1.90 1.76; Ti(l) -0.93 -2.47 2.50; Ti(l) 2.19 1.06 2.48; Ti(l) 0.38 -0.52 0.99"}, "doubts": ["Some of these results are doubtful; see the notes after them."], "notes_on_the_results": {"doubts": ["SiH2Cl* had the program's warning on its electronic state: changed order.", "In rev-vdW-DF2 2 of 3 starts of SiH2Cl* didn't stay as they were. The lowest of those became Cl* + 2 H* + Si*, 3.04 eV below the given state, which may be short-lived."]}, "run_times": ["a search for a fragment's layers with the learned potential PET-MAD (104 atoms): 3,936 s on 16 vCPUs (AMD EPYC).", "anneals by molecular dynamics, and relaxations with a learned potential, and not DFT (96 atoms): 111 s on one shared H100.", "relaxations with a learned potential, and not DFT, 2 runs (96 to 100 atoms): 1 to 25 s each on one shared H100.", "rev-vdW-DF2 relaxation of a slab in our DFT code, 8 runs (96 to 100 atoms): 233 to 2,760 s each on 16 vCPUs (AMD EPYC, Intel Xeon).", "rev-vdW-DF2 single point on a slab in our DFT code, with a search for lower electronic states, 4 runs (96 to 100 atoms): 204 to 1,617 s each on 16 vCPUs (AMD EPYC, Intel Xeon).", "a search for a fragment's poses with the learned potential PET-MAD (100 atoms): 440 s on 16 vCPUs (Intel Xeon).", "r²SCAN+rVV10 single point on a slab in our DFT code, with a search for lower electronic states, 2 runs (96 to 100 atoms): 794 to 1,236 s each on 16 vCPUs (Intel Xeon).", "optB88-vdW single point on a slab in our DFT code, with a search for lower electronic states, 2 runs (96 to 100 atoms): 272 to 400 s each on 16 vCPUs (AMD EPYC).", "RPBE single point on a slab in our DFT code, with a search for lower electronic states, 2 runs (96 to 100 atoms): 316 to 392 s each on 16 vCPUs (AMD EPYC, Intel Xeon).", "rev-vdW-DF2 force constants of an adsorbate by finite differences in our DFT code (100 atoms): 719 s on 16 vCPUs (Intel Xeon)."]}